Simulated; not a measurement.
{"formula": "Nb", "space_group": "Im-3m", "property": "dilute substitutional solute", "of": {"solute": "La"}, "method": {"name": "r²SCAN supercell, relaxed in a fixed cell and corrected for its strain", "program": "dft", "known_error": "In pure non-magnetic metals, plain r²SCAN missed 22 measured heats of solution by 0.13 eV on average and up to 0.5, 32 changes of volume by 0.6 Å³ and up to 3.8, with transition metals' the worst, and 18 bindings with a vacancy by 0.07 eV and up to 0.2, and all three heats at saturation were 0.3 to 0.7 eV too high."}, "notes": ["One atom of La took the place of one of Nb in a supercell of 54 atoms that repeats every 9.9 Å, and the atoms were relaxed in the fixed cell.", "No site between the atoms was calculated. Each relaxation kept its starting symmetry, so a lower form with less would have been missed. Zero-point motion and the entropy of vibrations are left out."], "structure": {"cell": {"a": 3.302}, "sites": [["Nb", "2a", 0, 0, 0]], "relaxed_in": "r²SCAN", "starting_structure": "a measured one from the Crystallography Open Database"}, "values": {"replaces": "Nb", "heat_of_solution_from_its_element_eV": 1.87, "heat_of_solution_at_saturation_eV": 1.87, "change_of_volume_Å3_per_solute_atom": 8.6, "strongest_binding_with_a_neighbouring_vacancy_eV": 1.53}, "ground_state": {"method": "r²SCAN", "program": "dft", "energy_above_hull_meV_per_atom": 0, "magnetic_order": "none"}, "notes_on_the_results": {"notes": ["Its heat of solution is 1.87 eV, counted from double hcp La (space group P6_3/mmc). None of the compounds of La that were calculated would form first, so the heat at saturation is the same. The higher that is, the less dissolves.", "Relaxing moves the nearest atoms: 14 Nb by 0.07 Å outwards on average. By the cell's stress and the host's bulk modulus, each atom of La would swell the crystal by 8.6 Å³, or 48% of a mean atom's volume. For the fixed cell's strain, 0.03 eV has been taken off its energy there. No moment was put on the solute.", "Its binding energy with a vacancy of Nb at 2.86 Å is 1.53 eV, so they attract. There the La moves 1.12 Å towards the empty site, which is 39% of the way. With other neighbours it is 0.35 eV for Nb at 3.30 Å. Each is counted from the solute and the vacancy in cells of their own, with every cell corrected for its strain."]}, "run_times": {"this_property": ["Choice of a supercell: 4 s on 16 vCPUs (AMD EPYC).", "r²SCAN single point, 3 runs (1 atom, 6,912 k-points): 3 to 5 s each on 4 vCPUs (AMD EPYC), summing to 12 s.", "r²SCAN single point, 8 runs: from 23 s (53 atoms, 3×3×3 k-mesh, spin-polarised) to 87 s (53 atoms, 128 k-points) on 16 vCPUs (AMD EPYC), summing to 6.7 min.", "r²SCAN relaxation in a fixed cell, 8 runs (3×3×3 k-mesh): from 14 s (54 atoms, 3 steps) to 1.8 min (53 atoms, 12 steps) on 16 vCPUs (AMD EPYC), summing to 5.9 min.", "Together these used 3.4 vCPU-hours.", "Its runs, timed or not, include those on the perfect crystal, but not any shared ones behind its elements' energies and its competing phases."]}}